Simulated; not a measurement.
{"formula": "SrCN2", "space_group": "R-3m", "property": "the gap in a hybrid made for molecules, with unscreened exchange at long range", "method": {"name": "a long-range corrected hybrid, starting from the crystal as relaxed in r²SCAN", "program": "dft", "settings": {"hybrid": "LC-wPBE"}, "run_in": "LC-ωPBE", "as_run": ["The DFT code calculated the crystal as relaxed in r²SCAN, with no atom moved, in LC-ωPBE, which has no exact exchange at short range and 100% at long range, on PBE."], "in_general": "CAM-B3LYP (Yanai et al., 2004) and LC-ωPBE (Vydrov and Scuseria, 2006) lack a crystal's screening. Spin–orbit coupling and zero-point motion are left out. Allowing for those, in our tests CAM-B3LYP's gaps were 1 to 3 eV too wide in semiconductors and main-group oxides, and LC-ωPBE's 4 to 5, reaching 5 and 7 with partly filled d shells. CAM-B3LYP was within about 1 eV in alkali halides and alkaline-earth fluorides. The DFT code gives the levels and the moments. Our own scripts find the band edges, taking levels between the k-mesh's points from a like hybrid of shorter range."}, "notes": ["The DFT code calculated the crystal as relaxed in r²SCAN, with no atom moved, in LC-ωPBE, which has no exact exchange at short range and 100% at long range, on PBE."], "values": {"band_gap_by_LC-ωPBE_in_eV": 9.64}, "structure": {"cell": {"a": 3.973, "c": 15.095}, "sites": [["Sr", "3a", 0, 0, 0], ["C", "3b", 0, 0, 0.5], ["N", "6c", 0, 0, 0.4185]], "relaxed_in": "r²SCAN", "starting_structure": "a measured one from the Crystallography Open Database"}, "notes_on_the_results": {"notes": ["Band gap (LC-ωPBE): 9.64 eV, indirect, from the zone-boundary point k = (0, 0, 1.5) to Γ. The least direct gap is 10.61 eV, at a point near k = (0, 0, 1). r²SCAN's own gap is 3.55 eV, and its least direct gap is 4.50 eV. Here k is in the reciprocal axes of the conventional cell."]}, "run_times": {"this_calculation": ["LC-ωPBE single point (4 atoms, 108 k-points): 6 s on 16 vCPUs (AMD EPYC).", "The DFT code, double-range-separated hybrid single point with band energies (4 atoms, 108 k-points, bands at 3 k-points): 6 s on 16 vCPUs (AMD EPYC).", "Together these used 3.2 vCPU-minutes."]}}